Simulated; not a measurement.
{"property": "formation energy and charge levels of a defect in a 2D semiconductor or insulator", "host": "monolayer MoSSe (Janus 2H)", "formula": "MoSSe", "defect": "O on a site of S", "symbol": "O_S", "series": ["Atoms on a site of S, in monolayer MoSSe, with what is put in changing", "Monolayers with O on the site of an anion, with the host changing"], "method": "Plane-wave PAW DFT in our DFT code, on a free-standing monolayer that repeats only in its plane, with no symmetry and no vibrations. r²SCAN+rVV10 made 60 rough relaxations in a cell of 48 sites at one k-point, from different sites, remade bonds, random moves and net spins, and from the lowest neutral shapes among 120 relaxations in the learned potential PET-MAD and in another. r²SCAN+rVV10 relaxed the lowest few at each charge in the main cell of 108 sites at Γ, and HSE06, which has no dispersion here, relaxed the lowest few of those, and each charge's shape at the next. r²SCAN+rVV10 also tried HSE06's lowest. rev-vdW-DF2 relaxed only r²SCAN+rVV10's lowest, or failing that HSE06's. Each of these three functionals has its own lattice, which is held. Forces were brought under 0.025 eV/Å. The charges from −2 to +2 were tried. The screened hybrid is a single point on HSE06's structure. It is r²SCAN with a share of exact exchange that follows the sheet's calculated screening, from 6% at short range to 100% at long range. Spin–orbit coupling is only in the values that name it, which are single points with any moment along the normal. Each listed charge's lowest state in the main cell was tested by our DFT code's search for lower electronic states. A charged cell is corrected to a lone defect by our own form of the dielectric-slab correction (after Komsa and others, Phys. Rev. X 4, 031044), with r²SCAN+rVV10's static polarisabilities and the far atoms' potentials.", "lab_check_and_known_error": "This kind missed its lab check for levels, sites and ionisation energies, and passed it for the type of doping. The levels were measured by tunnelling in Mo and W dichalcogenides on substrates, while these sheets are free, and are themselves uncertain by 0.1 to 0.35 eV. With spin–orbit shifts added, HSE06's one-electron levels missed 21 measured depths by 0.30 eV on average (14% of the gap, against a mark of 10%), mostly by being shallower, and ordered 87% of clearly different pairs rightly. Its charge transition levels missed 12 by 0.29 eV (15%), the screened hybrid's by 0.27 (14%), and both ordered only 55% rightly. HSE06 had the measured type of doping in 24 of 26 cases, and the site, shape or spin in 10 of 14, some of them measured on thicker crystals, and two hosts' ionisation energies missed by 3% on average. Before doubtful measurements were set aside those were 25 of 29, 10 of 15 and, for three hosts, 6%. No formation energy was checked against a measurement. In r²SCAN+rVV10, and mostly in Mo and W dichalcogenides, a cell about twice as large moved formation energies and levels by 0.02 eV on average (under 1% of the mean energy or gap), though a shallow carrier's can move by 0.2. In that functional VASP repeated 49 formation energies to 0.02 eV on average (0.7% of their mean size), and 99 levels to under 0.01 eV (0.3% of the gap). In 59 cases from across this kind, a search with three times the starts found an HSE06 state that was over 0.1 eV lower (4% of a typical gap) at 10 of 195 charges, by up to 0.85 eV, though at none in a Mo or W dichalcogenide.", "definitions": "A defect counts as named while its guests stay near their sites and no other atom leaves its own by most of a bond. Other defects of the same atoms, such as swaps, weren't searched in full. Charge transition levels are thermodynamic, between the lowest shapes and spins found at each charge, and include the weakly screened energy of charging a sheet in vacuum. Of the band gaps, only the screened hybrid's and G₀W₀'s have that energy too, so a level just beyond another method's edge (a negative depth) can be inside a free sheet's gap. The screened hybrid's depths can be a few tenths of an eV too large, as its gap is mostly wider than G₀W₀'s and lacks spin–orbit coupling. A substrate or a dielectric would narrow the gap, and make donors and acceptors shallower. A carrier spreads over the cell if its mean weight on the outer half of the atoms is over 60% of that on all. A charge that is only such a carrier isn't counted, and a method that doesn't hold a charge has no value for its levels. A defect that is positive at mid-gap acts as a donor, and one that is negative as an acceptor, while a neutral one may still be a deep trap. There two charges are given where a level lies within 0.1 eV, and a neutral defect's spread carrier counts as given up. The screening length is 2π times the in-plane polarisability. One-electron levels are Kohn–Sham eigenvalues above that method's valence band, aligned by the far atoms with no charge correction. They're among the ten bands on either side of the last filled one, less those that spread over the cell. Without spin or spin–orbit coupling each holds two electrons. HSE06's solid reservoirs have r²SCAN+rVV10's cells, which are scaled to its own minimum unless they hold layers, chains or molecules. In a limit that is rich in one of the host's elements, the monolayer sets the other's, and no further compound is considered. A method in which the monolayer is unstable against its elements has no such limits. Heights count from the bent sheet, and nearest atoms are in Å from the defect's middle, with z along the normal. Moments are Hirshfeld's. A small v is a vacancy.", "notes": ["At the charge +2, HSE06 didn't hold a further hole at the defect.", "At the charge -1, HSE06 didn't hold a further electron at the defect.", "At the charge -2, r²SCAN+rVV10 didn't hold a further electron at the defect.", "In the screened hybrid the charge +1 is stable over less than 0.15 eV, which is within the method's error."], "host_values": {"vacuum": "Energies count from the mean of the two faces' vacuum levels. In HSE06 that of the S face, at positive z, lies 0.78 eV above the Se face's.", "lattice_constants_Å": {"HSE06": [3.215], "r²SCAN+rVV10": [3.237], "rev-vdW-DF2": [3.236]}, "bonds_in_HSE06_Å": {"Mo–S": [2.4], "Mo–Se": [2.5]}, "band_gap_eV": {"HSE06": 2.1, "screened hybrid": 2.59, "r²SCAN+rVV10": 1.67, "rev-vdW-DF2": 1.61, "r²SCAN+rVV10 with spin–orbit coupling": 1.6, "G₀W₀ from r²SCAN, on HSE06's structure": 2.33}, "valence_band_from_the_vacuum_eV": {"HSE06": -6.07, "screened hybrid": -6.33, "r²SCAN+rVV10": -5.88, "rev-vdW-DF2": -5.86, "r²SCAN+rVV10 with spin–orbit coupling": -5.82}, "static_screening_length_in_r²SCAN+rVV10_Å": 46.3, "formation_energy_eV_per_formula_unit": {"HSE06": -2.58, "r²SCAN+rVV10": -2.38, "rev-vdW-DF2": -2.23}}, "formation_energy_when_neutral_eV": {"from O₂ gas and α-S": {"HSE06": -0.79, "r²SCAN+rVV10": -1.12, "rev-vdW-DF2": -1.17}}, "charge_with_the_Fermi_level_at_mid_gap": {"HSE06": "0", "screened hybrid": "0", "r²SCAN+rVV10": "0", "rev-vdW-DF2": "0"}, "charges_stable_within_the_gap": {"HSE06": [0], "screened hybrid": [1, 0]}, "charge_transition_levels": [{"transition": "(+1/0)", "caution": "Some of these results are doubtful; see the notes after them.", "from_the_vacuum_eV": {"HSE06": -6.31, "screened hybrid": -6.27}, "above_the_valence_band_eV": {"HSE06": -0.24, "screened hybrid": 0.07}, "below_the_conduction_band_eV": {"HSE06": 2.35, "screened hybrid": 2.53}, "notes_on_the_results": {"caution": ["The defect overlaps its images, so this value depends on the cell's size."]}}], "agreement_of_the_methods": "HSE06, r²SCAN+rVV10 and rev-vdW-DF2 agree on the sign of the formation energy from the elements, and span 0.38 eV, or 32% of the largest. HSE06, screened hybrid, r²SCAN+rVV10 and rev-vdW-DF2 agree on its charge at mid-gap. From the vacuum, the 2 functionals' (+1/0) levels span 0.04 eV, or 2% of HSE06's gap.", "states": [{"charge": 1, "method": "HSE06", "net_spin_μB": 1, "structure": "One O lies 0.54 Å inwards from a site of S, with 3 Mo at 2.03 Å.", "largest_moments_μB": ["Mo 0.08", "Mo 0.08", "Mo 0.07", "O 0.06", "Mo 0.06", "Mo 0.06", "Mo 0.05"], "Bader_charges_e": ["O -1.08"], "one_electron_levels_in_the_gap_eV": {"HSE06": ["0.19: down, empty, 58% on Mo, 28% on S, 10% on Se"]}, "charge_correction_eV": 0.72, "nearest_atoms": ["O 0.00 0.00 1.01", "Mo 1.53 0.88 0.00", "Mo 0.00 -1.77 0.00", "Mo -1.54 0.89 0.00", "Se 0.00 0.00 -1.80", "S -1.58 2.72 1.55", "S 1.57 -2.73 1.55", "S 3.15 0.01 1.55", "S -3.15 0.00 1.55", "S 1.58 2.73 1.55", "S -1.57 -2.73 1.55", "Mo 3.20 -1.85 0.05", "Mo 0.00 3.70 0.05", "Mo -3.20 -1.85 0.05"]}, {"charge": 0, "method": "HSE06", "net_spin_μB": 0, "structure": "One O lies 0.53 Å inwards from a site of S, with 3 Mo at 2.05 Å.", "Bader_charges_e": ["O -1.09"], "one_electron_levels_in_the_gap_eV": {"HSE06": [], "r²SCAN+rVV10 with spin–orbit coupling": []}, "nearest_atoms": ["O 0.00 0.00 1.01", "Mo 1.53 0.89 -0.02", "Mo 0.00 -1.77 -0.02", "Mo -1.53 0.89 -0.02", "Se 0.00 0.00 -1.81", "S 1.56 -2.72 1.54", "S 3.14 0.01 1.54", "S 1.57 2.71 1.54", "S -3.14 0.01 1.54", "S -1.56 -2.72 1.54", "S -1.58 2.71 1.54", "Mo 3.19 -1.84 0.04", "Mo 0.00 3.69 0.04", "Mo -3.20 -1.84 0.04"]}], "run_times": ["r²SCAN+rVV10 single point in our DFT code (48 atoms): 18 s on 4 vCPUs (AMD EPYC).", "r²SCAN+rVV10 rough relaxations of the search, up to eight in turn, in our DFT code, 15 runs (48 atoms): 58 to 1,469 s each on 4 vCPUs (AMD EPYC, Intel Xeon).", "relaxations with a learned potential, and not DFT (48 atoms): 8 s on one shared H100.", "relaxations with the learned potential PET-MAD, and not DFT (48 atoms): 148 s on 16 vCPUs (AMD EPYC).", "r²SCAN+rVV10 single point in our DFT code, 3 runs (108 atoms): 34 to 39 s each on 16 vCPUs (AMD EPYC).", "r²SCAN+rVV10 relaxation in our DFT code, 8 runs (108 atoms): 46 to 265 s each on 16 vCPUs (AMD EPYC, Intel Xeon).", "HSE06 single point in our DFT code (108 atoms): 14 s on one H200.", "HSE06 relaxation in our DFT code, 2 runs (108 atoms): 11 to 17 s each on one H200.", "HSE06 relaxation in our DFT code (108 atoms): 371 s on 16 vCPUs (Intel Xeon).", "HSE06 relaxation in our DFT code (108 atoms): 34 s on one H100.", "HSE06 search for a lower electronic state in our DFT code, 2 runs (108 atoms): 45 to 51 s each on one H200.", "screened hybrid single point in our DFT code (108 atoms): 28 s on one H200.", "screened hybrid single point with a search for a lower electronic state in our DFT code, 2 runs (108 atoms): 49 to 113 s each on one H200.", "rev-vdW-DF2 single point in our DFT code (108 atoms): 40 s on 16 vCPUs (AMD EPYC).", "rev-vdW-DF2 relaxation with a search for a lower electronic state in our DFT code, 2 runs (108 atoms): 68 to 378 s each on 16 vCPUs (AMD EPYC, Intel Xeon).", "r²SCAN+rVV10 search for a lower electronic state in our DFT code (108 atoms): 456 s on 16 vCPUs (Intel Xeon).", "r²SCAN+rVV10 spin–orbit single point in our DFT code (108 atoms): 14 s on one H200.", "r²SCAN+rVV10 spin–orbit single point with a search for a lower electronic state in our DFT code (108 atoms): 24 s on one H200."]}